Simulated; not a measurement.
{"formula": "Ti12IrIn3", "space_group": "P4/mmm", "property": "a calculation that gave no result", "of": {"calculation": "magnetocrystalline anisotropy", "settings": {"functional": "r2SCAN", "self-consistent": false}}, "method": {"name": "magnetocrystalline anisotropy, for the crystal as relaxed in r²SCAN", "program": "dft"}, "notes": ["The remaining notes are on the crystal's structure and ground state.", "r²SCAN can give a metal moments that are too large, or that the real one lacks, and can choose the wrong order."], "caution": "The crystal's structure or ground state is in some doubt; see the notes after the results.", "structure": {"cell": {"a": 4.321, "c": 15.362}, "sites": [["Ti", "1a", 0, 0, 0], ["Ti", "1b", 0, 0, 0.5], ["Ti", "2g", 0, 0, 0.2344], ["Ti", "4i", 0, 0.5, 0.1069], ["Ti", "4i", 0, 0.5, 0.3679], ["Ir", "1c", 0.5, 0.5, 0], ["In", "1d", 0.5, 0.5, 0.5], ["In", "2h", 0.5, 0.5, 0.2391]], "relaxed_in": "r²SCAN", "starting_structure": "a calculated one from the Alexandria database"}, "ground_state": {"method": "r²SCAN", "program": "dft", "energy_above_hull_meV_per_atom": 34, "magnetic_order": "ferromagnetic", "kind_of_order_is_decided_in_this_method": false}, "notes_on_the_results": {"notes": ["The anisotropy is not settled, since the spins' response to spin–orbit coupling could not be solved.", "The remaining notes are on the crystal's structure and ground state.", "The magnetic order is undecided, since the lowest states are too close to rank with confidence."]}, "run_times": {"this_calculation": ["r²SCAN single point with force-theorem magnetic anisotropy, stopped by an error (16 atoms, 144 k-points, spin-polarised): 60 s on 16 vCPUs (Intel Xeon)."]}}